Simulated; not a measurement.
{"formula": "FeTaO4", "space_group": "Pbcn", "property": "magnetic ground state among collinear orders", "method": {"name": "r²SCAN+U (U = 2.5 eV on Fe)", "program": "dft", "known_error": "On oxides and halides with a U in our tests, it told rightly whether a magnet has a net moment or is an antiferromagnet in 158 of 184, missed measured ordered moments by 0.3 μB on average, and gave an order to 10 of 11 that really have none. Its competing phases and elements may have used any of our builds. Put on one zero, their energies agreed within 0.13 meV per atom in nine of ten, but about one magnetic run in fifty ended in another state."}, "notes": ["The moments are spins alone, and a site's is that within a sphere whose radius is about 0.4 of its atom's shortest bond.", "A label such as O2 counts that element's sites, in the structure's order.", "The values with spin–orbit coupling rest on a further run, with no atom moved and the spins started along c. All the others leave it out.", "In our tests on oxides, the gap in r²SCAN with a U missed measured ones by 0.5 eV on average, and was about as often too wide as too narrow."], "caution": "Some of these results are doubtful; see the notes after them.", "values": {"magnetic_order": "antiferromagnetic", "kind_of_order_is_decided_in_this_method": true, "net_moment_μB_per_formula_unit": 0.0, "site_moments_μB": {"Fe": [4.02, -4.02], "O2": [0.07, -0.07]}, "with_spin_orbit": {"sizes_of_spin_moments_μB": {"Fe": 4.02}}, "without_it_on_the_same_k_points": {"sizes_of_spin_moments_μB": {"Fe": 4.02}}, "list_of_orders": [{"order": "the ground state's order (spins opposed in all of the Fe–Fe pairs at 3.66 Å, none at 4.68 Å and none at 5.04 Å)", "energy_meV_per_magnetic_atom": -79}, {"order": "spins opposed in all of the Fe–Fe pairs at 3.66 Å, none at 4.68 Å and half at 5.04 Å", "energy_meV_per_magnetic_atom": -79}, {"order": "spins opposed in all of the Fe–Fe pairs at 3.66 Å, none at 4.68 Å and all at 5.04 Å", "energy_meV_per_magnetic_atom": -79}, {"order": "spins opposed in half of the Fe–Fe pairs at 3.66 Å, none at 4.68 Å and all at 5.04 Å", "energy_meV_per_magnetic_atom": -44}, {"order": "parallel spins", "energy_meV_per_magnetic_atom": 0}]}, "structure": {"cell": {"a": 4.678, "b": 5.633, "c": 10.066}, "sites": [["Fe", "4a", 0, 0, 0], ["Ta", "4c", 0, 0.332, 0.25], ["O", "8d", 0.2126, 0.2712, 0.0856], ["O", "8d", 0.2276, 0.0381, 0.3293]], "relaxed_in": "r²SCAN+U (U = 2.5 eV on Fe)", "starting_structure": "a calculated one from the Alexandria database"}, "ground_state": {"method": "r²SCAN+U", "program": "dft", "energy_above_hull_meV_per_atom": 10}, "notes_on_the_results": {"notes": ["By their coarse meshes of k-points, the list's energies can be several meV off.", "The crystal lies 10 meV per atom above another structure of this formula, one from the Materials Project in space group P2/c.", "Spins are opposed in all of the Fe–Fe pairs at 3.66 Å and in none at 4.68 Å. The spins form alternating (010) layers, 2.8 Å apart.", "This is the lowest state found from 17 collinear starts. The list's distances and energies, per Fe, are from rougher runs with fewer k-points, on the structure relaxed from parallel spins. With the two compared states relaxed and with the full k-points, this state lies 82 meV per Fe below parallel spins. The list leaves out further states, from −43 up."]}}